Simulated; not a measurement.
{"formula": "CsNa2Cl3·2H2O", "space_group": "C2/c", "property": "Seebeck coefficient against doping and temperature", "of": {"carriers": "holes"}, "method": {"name": "Boltzmann equation at a constant relaxation time, on r²SCAN's bands with spin–orbit coupling", "program": "The DFT code and BoltzTraP2 26.3.1", "known_error": "In our only tests with gaps over 1 eV in r²SCAN, on three oxides and TiCoSb, whose gaps reach 2.2 eV, it fell short of all 14 measured coefficients, typically by a third. Our checks add no k-points between the lines that a note describes, so a value can occasionally be off by several times what they show, above all where many bands cross near an edge, as in a supercell."}, "notes": ["Each mass is that of one parabolic band with as many holes and the same conductivity or Seebeck coefficient.", "While one sign of carrier conducts, the coefficient depends on how the relaxation time changes with energy, and not on its length. The second set of values has scattering in proportion to the density of states, which in doped crystals missed measurements by more, nearly always falling short, and sometimes had the wrong sign.", "The highest power factor is sought among the dopings of 10¹⁷ to 10²¹ per cm³ that give the coefficient the carriers' own sign, and leave the Fermi level within 0.5 eV of the gap.", "Doping only moves the Fermi level in the static crystal's bands, which is crude at 10²¹ per cm³. Phonon drag and polarons are left out, and whether the crystal can be so doped or so heated isn't calculated.", "The remaining notes are on the crystal's structure and ground state.", "The gap in r²SCAN is typically 20 to 30% too narrow, by our tests."], "caution": "Some of these results are doubtful; see the notes after them.", "values": {"net_doping_per_cm3": [1e+18, 1e+19, 1e+20, 1e+21], "seebeck_coefficient_microvolt_per_K": {"300 K": [744, 545, 346, 138], "600 K": [764, 565, 366, 158], "900 K": [783, 584, 385, 182]}, "seebeck_coefficient_with_scattering_by_density_of_states_microvolt_per_K": {"300 K": [768, 570, 370, 161], "600 K": [774, 575, 376, 165], "900 K": [783, 585, 386, 180]}, "seebeck_coefficient_by_axis_microvolt_per_K": {"best conducting": {"300 K": [744, 546, 346, 138], "600 K": [762, 563, 364, 156], "900 K": [778, 579, 380, 175]}, "second": {"300 K": [708, 510, 312, 130], "600 K": [851, 653, 456, 276], "900 K": [918, 719, 521, 327]}, "third": {"300 K": [null, null, null, null], "600 K": [null, null, null, null], "900 K": [null, null, null, null]}}, "conductivity_over_relaxation_time_1e18_per_ohm_m_s": {"300 K": [0.0091, 0.091, 0.9, 8.6], "600 K": [0.007, 0.07, 0.69, 6.3], "900 K": [0.0049, 0.049, 0.49, 4.4]}, "conductivity_over_relaxation_time_by_axis_1e18_per_ohm_m_s": {"best conducting": {"300 K": [0.027, 0.27, 2.7, 25], "600 K": [0.021, 0.21, 2.0, 19], "900 K": [0.014, 0.14, 1.4, 13]}, "second": {"300 K": [0.00025, 0.0025, 0.024, 0.18], "600 K": [0.00022, 0.0022, 0.022, 0.22], "900 K": [0.00027, 0.0027, 0.027, 0.28]}, "third": {"300 K": [null, null, null, null], "600 K": [null, null, null, null], "900 K": [null, null, null, null]}}, "fermi_level_below_the_valence_band_top_eV": {"300 K": [-0.18, -0.12, -0.06, 0.02], "600 K": [-0.39, -0.27, -0.15, -0.01], "900 K": [-0.62, -0.44, -0.26, -0.07]}, "conductivity_mass_in_electron_masses": {"300 K": [3.1, 3.1, 3.1, 3.3], "600 K": [4.0, 4.0, 4.1, 4.5], "900 K": [5.7, 5.7, 5.8, 6.4]}, "seebeck_mass_in_electron_masses": {"300 K": [6.9, 6.9, 6.8, 5.4], "600 K": [4.1, 4.0, 4.0, 3.3], "900 K": [3.1, 3.1, 3.1, 2.7]}, "highest_power_factor_over_relaxation_time_1e10_W_per_m_K2_s": {"300 K": 18, "600 K": 17, "900 K": 15}, "doping_at_that_power_factor_per_cm3": {"300 K": 6e+20, "600 K": 7e+20, "900 K": 8e+20}, "seebeck_coefficient_at_that_power_factor_microvolt_per_K": {"300 K": 192, "600 K": 198, "900 K": 203}, "gap_of_these_bands_eV": 5.58}, "structure": {"cell": {"a": 17.054, "b": 5.806, "c": 10.627, "beta": 127.33}, "sites": [["Cs", "4c", 0.25, 0.25, 0], ["Na", "4a", 0, 0, 0], ["Na", "4e", 0, 0.335, 0.25], ["O", "8f", 0.1071, 0.2962, 0.1811], ["H", "8f", 0.1133, 0.4348, 0.1353], ["H", "8f", 0.1755, 0.251, 0.261], ["Cl", "4e", 0, 0.8199, 0.25], ["Cl", "8f", 0.1584, 0.2677, 0.5736]], "relaxed_in": "r²SCAN", "starting_structure": "a measured one from the Crystallography Open Database"}, "ground_state": {"method": "r²SCAN", "program": "dft", "energy_above_hull_meV_per_atom": 0, "magnetic_order": "none"}, "notes_on_the_results": {"notes": ["The bands have a gap of 5.58 eV, against a gap of 5.59 eV without spin–orbit coupling.", "Within 0.3 eV of their top, the valence bands have maxima at Γ (one valley), at a point near k = (0.31, 0, 0.11) (2 valleys, 0.21 eV lower), at a point near k = (0.01, 0.24, −0.5) (2 valleys, 0.26 eV lower) and at Γ (one valley, 0.28 eV lower). Here k is in the reciprocal axes of the conventional cell. Valleys with a barrier of under 15 meV between them count as one. Where two bands cross, the interpolation can make the crossing look like a valley.", "The sums count the calculated bands' states within 1.2 eV of the band edges, with BoltzTraP2's limit on the Fermi function's argument (fd._FD_XMAX) set to 60. For the second set, our script finds the mean squared velocity at each energy in bins of 0.005 meV, on up to eight randomly shifted k-meshes.", "BoltzTraP2 interpolated the bands from 588 k-points that symmetry leaves distinct, and misses further points near the edges by about 1 meV. The crystal's lattice planes lie up to 8.5 Å apart, so each k-point near a band edge was put on a line of 16 across the zone, at right angles to those planes. As a check, the sums were repeated with lines of half as many, and with a Fourier series that is smoother from one line to the next, each time with other random shifts. That changes the given tables of Seebeck coefficients and conductivities by 5% or less, with a coefficient's size taken as at least 86 μV/K and at most 500. Any that it changes by over 5%, or doesn't give, is null, as is an axis's coefficient wherever its conductivity is. So is any mass or power factor that rests on one, or itself changes by over 10%, or whose best doping isn't settled.", "The values without an axis are for grains of all orientations side by side. In so low a symmetry the axes are the conductivity's principal ones, which are found anew at each doping and temperature. It can conduct under 5% as well along the second and along the third as it does at best, so the coefficient there is of little use."]}, "run_times": {"this_property": ["r²SCAN+SOC single point with band energies, 3 runs (24 atoms, 24 k-points): from 24 s (bands at 35 k-points) to 1.7 min (bands at 212 k-points) on 16 vCPUs (AMD EPYC), summing to 2.5 min.", "r²SCAN+SOC single point with band energies, 2 runs (24 atoms, 24 k-points, bands at 170 k-points): 74 s to 2.6 min each on 16 vCPUs (Intel Xeon).", "BoltzTraP2, band interpolation and Boltzmann transport, 3 runs (24 atoms, 20 bands): from 27 s (588 irreducible k-points) to 29 s (356 irreducible k-points) on 4 vCPUs (AMD EPYC), summing to 83 s.", "BoltzTraP2, band interpolation and search for valleys (24 atoms, 20 bands, 254 irreducible k-points): 3 s on 4 vCPUs (Intel Xeon).", "Together these used 1.8 vCPU-hours."]}}